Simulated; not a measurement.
{"formula": "KAlAs2O7", "space_group": "P-1", "property": "surface energy and band edges", "of": {"face": "(0 1 0)", "terminations": ["half a plane of K2O2, with AsO at 1.50 Å beneath it as cut", "half a plane of K2O2, with AsO at 1.51 Å beneath it as cut"]}, "method": {"name": "r²SCAN on a slab, with HSE06 for the band edges that are marked so", "program": "dft", "known_error": "In our tests on ten faces, ionisation energies were on average 0.4 eV off in HSE06 and 0.8 in r²SCAN, and up to 1.1 and 1.7 too low (MgO), and seven faces' affinities 0.3 and 0.4 eV off on average, and up to 0.9 and 1.2; the surface energy is untested."}, "notes": ["The band edges are the crystal's own, and leave out the face's states in the gap, which either side may hold.", "The cut leaves half of one plane on each side, and a face that ends in a whole plane can have very different values.", "The cut breaks 18.4 K–O (2.77 to 3.21 Å) and 4.1 Al–O (1.87 Å) bonds per nm², for the two new faces together.", "The slab's two sides differ, so its energy and stress are their means, and any pair of numbers is in the order of the terminations.", "The slab is bare and stoichiometric. A learned potential (PET-OMat) chose its cut and starting positions, from which r²SCAN relaxed it, with its middle held. A reconstruction may have been missed.", "The remaining notes are on the crystal's structure and ground state.", "The gap in r²SCAN is typically 20 to 30% too narrow, by our tests."], "caution": "Some of these results are doubtful; see the notes after them.", "structure": {"cell": {"a": 6.21, "b": 6.3, "c": 8.142, "alpha": 96.43, "beta": 104.74, "gamma": 102.87}, "sites": [["K", "1a", 0, 0, 0], ["K", "1b", 0, 0, 0.5], ["Al", "2i", 0.3763, 0.692, 0.2259], ["As", "2i", 0.173, 0.4678, 0.8109], ["As", "2i", 0.4872, 0.2459, 0.3357], ["O", "2i", 0.0955, 0.6909, 0.2775], ["O", "2i", 0.2153, 0.6503, 0.9865], ["O", "2i", 0.2235, 0.6282, 0.6512], ["O", "2i", 0.3191, 0.3825, 0.2198], ["O", "2i", 0.3371, 0.2898, 0.8212], ["O", "2i", 0.4216, 0.9947, 0.2203], ["O", "2i", 0.4564, 0.2468, 0.5328]], "relaxed_in": "r²SCAN", "starting_structure": "a measured one from the Crystallography Open Database", "slab": {"atoms": 66, "thickness_A": 18.1, "surface_cell": {"a": 6.21, "b": 8.14, "gamma": 75.3}}}, "values": {"mean_surface_energy_J_per_m2": 0.51, "ionisation_energy_eV": [6.73, 6.87], "electron_affinity_eV": [2.52, 2.66], "ionisation_energy_hse06_eV": [7.61, 7.76], "electron_affinity_hse06_eV": [2.16, 2.31], "filled_surface_states_above_valence_top_eV": 0.39, "mean_tensile_surface_stress_averaged_over_directions_N_per_m": 0.8, "outer_atoms_move_out_from_slab_middle_A": [{"O": 0.13, "K": -0.12}, {"K": -0.26, "O": 0.15}]}, "ground_state": {"method": "r²SCAN", "program": "dft", "energy_above_hull_meV_per_atom": 0, "magnetic_order": "none"}, "notes_on_the_results": {"notes": ["The surface stress isn't converged with thickness: a thinner slab gives 1.1 N/m."]}, "run_times": {"this_property": ["The learned potential PET-OMat, first guess at the structure, which DFT may not use (22 atoms): 13 s on 4 vCPUs (AMD EPYC).", "The learned potential PET-OMat, screening and relaxations of candidate slabs, 3 runs (at most 128 atoms): from 4.0 min (1 face) to 20 min (15 faces) on 16 vCPUs (AMD EPYC), summing to 29 min.", "r²SCAN relaxation in a fixed cell, 5 runs (6 k-points, cell with vacuum): from 28 s (44 atoms, 5 steps) to 63 s (110 atoms, 7 steps) on 16 vCPUs, summing to 4.1 min.", "r²SCAN single point, 9 runs: from 5 s (22 atoms, 48 k-points) to 42 s (110 atoms, 9 k-points, cell with vacuum) on 16 vCPUs (AMD EPYC), summing to 3.9 min.", "r²SCAN single point, 2 runs: 15 s (22 atoms, 45 k-points) and 28 s (44 atoms, 4 k-points, cell with vacuum) on 4 vCPUs (AMD EPYC).", "r²SCAN single point with band energies, 2 runs (bands at 20 k-points, cell with vacuum): 81 s (66 atoms, 12 k-points) and 1.7 min (110 atoms, 9 k-points) on 16 vCPUs (AMD EPYC).", "r²SCAN single point with band energies, 2 runs (22 atoms, bands at 1 k-point): 9 s (18 k-points) and 12 s (30 k-points) on 4 vCPUs (AMD EPYC).", "HSE06 single point, 3 runs: from 11 s (22 atoms, 18 k-points) to 91 s (66 atoms, 4 k-points, cell with vacuum) on 16 vCPUs (AMD EPYC), summing to 2.3 min.", "Together these used 11 vCPU-hours.", "These runs were for 3 cuts of its faces together."]}}